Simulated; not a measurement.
{"what": "The least recoil energy that knocks HfBr off a surface, as in sputtering and in the ion step of plasma atomic layer etching", "surface": "bare monoclinic HfO₂(-111), then modified (added HBr: 9 in the cell, or 6.9 per nm²)", "kick": "It's given to the group HfBr, led by its Hf, along the outward normal. All its atoms get the same velocity, whereas a real collision usually hits one. Of a recoil of the Hf alone, only 69% would be the motion of the group as a whole, so its threshold could be quite different.", "series": "Other records change the material, its ending, the modifier, its coverage, the kicked atoms or the angle.", "method": "Born–Oppenheimer molecular dynamics in plane-wave PAW DFT, with r²SCAN in VASP, a cutoff of 400 eV and no dipole correction. It has Γ alone, Gaussian smearing of 0.08 eV, whose free energy it follows, and the PAW files Br, H, Hf_pv and O.", "search": "The kicked atoms are given one common velocity, and the rest start still, at 0 K. Velocity Verlet moves them on VASP's forces, with no thermostat and a time step that keeps each move under about 0.1 Å. As bonds stretch, the electrons are solved again from spin-polarised starts, and a lower state is taken. A trial near the threshold then goes back to about where that state became the lower. The energy that it still gains is added to the outward motion of the kicked atoms and their ligands. A trial ends once the leading atom has turned back, or has come clear, with whatever it carries, by 2.5 Å more than the covalent radii's sum and at least 4 Å, or by 0.8 Å less once it's over the whole slab and pulled by under 0.2 eV/Å. One that does neither in 1.6 ps or 700 steps, or that nears the slab's next image, counts as not leaving. One that is clear counts as leaving if it has energy to spare. That is its kinetic energy along the normal, less the binding that remains and the numerical drift of the total energy, of which a hot molecule, or one with atoms that weren't kicked, is charged only its rise's share. The binding comes from the slab and the fragment calculated apart, each neutral and as it stands. Kicks are tried until one that takes it off and one that doesn't lie within 6%. That assumes that a stronger kick never does less, which can fail where the atom runs into others or can take them with it. Where that seemed likely, a weaker kick was tried too.", "limits": "This is one site and one direction, and counts only the first flight. What leaves is taken to be neutral, and the electrons stay in their lowest state that was found. Their total spin is free to change, which a real flight may be too quick for, and would then cost more. There are no vibrations, which would spread the threshold, and no spin–orbit coupling, which would lower it for a heavy open-shell atom. It isn't the ion energy at which sputtering begins, since an ion passes on only part of its energy, and that has to be turned outwards.", "check_against_measurements": "Three thresholds in r²SCAN were checked against electron-beam damage. A threshold's largest part is the energy to free an atom, which was checked by 24 elements' cohesive energies, without zero-point or spin–orbit terms. In r²SCAN those are a mean of 0.36 eV (6%) off, and the differences between elements 0.51 eV (25%), of which 94% have the right sign. The three thresholds meet the marks that were set beforehand, and those differences miss theirs, of 20%. Neither check has a surface of this sort, so it's unchecked.", "slab": "Hf₃₆Br₉H₉O₇₂, over 131 Å². The slab was cut from the bulk crystal, with 3 trilayers, of which the lowest is held. Its back is bare and relaxed. The modified layer is the lowest, in r²SCAN+rVV10 in our DFT code, of those that learned potentials proposed after 25,260 trial structures. A plasma leaves a layer that is less ordered, and often thicker. Its lattice is r²SCAN+rVV10's, from our DFT code. Its free atoms were relaxed in r²SCAN in VASP, to a largest force of 0.02 eV/Å.", "threshold_in_r²SCAN": {"eV": 18.1, "between_eV": [17.6, 18.57], "found": "as the middle of those two kicks, to within 2.7%", "the_Hf_leaves_just_above_it_as": "HfBr₂(OH)₂"}, "the_kicked_atoms": {"about": "In r²SCAN, before the kick. Bonds are judged by distance, up to 1.25 times the covalent radii's sum, but none is counted between a compound's cations, and only one for an H on a non-metal. Bader's charges scatter by about 0.1 e between like atoms.", "kicked_mass_Da": 258.4, "depth_of_the_Hf_under_the_highest_atom_Å": 4.76, "bonds_to_the_rest_Å": {"Hf–O": [2.02, 2.04, 2.08, 2.15, 2.27], "Hf–Br": [2.74]}, "bonds_within_the_group_Å": {"Hf–Br": [2.83]}, "in_the_way": "Going straight, a kicked Hf would pass 2.23 Å from Br 107. They're 2.74 Å apart at rest, and their covalent radii sum to 2.95. That atom is carried off too.", "Bader_charges_e": {"the_kicked_Hf": 2.55, "the_whole_group": 1.89, "mean_of_the_atoms_that_hold_it": {"Br": -0.61, "O": -1.31}}, "the_slab's_gap_on_these_k_points_eV": 3.65}, "frozen_removal_energy": {"about": "The energy to take the kicked atoms far away with every atom frozen, theirs and the slab's, as single points on the r²SCAN structure. The slab and the free atoms are each neutral, and each the lowest that a few starting spins led to. The other methods start from r²SCAN's electronic states, and only rVV10 has long-range dispersion. Nothing relaxes, so it's more than a desorption energy.", "eV": {"r²SCAN": 20.33, "r²SCAN+rVV10": 20.86, "PBEsol": 20.15, "RPBE": 17.53, "HSE06": 20.36}, "the_methods": "agree that it costs energy", "spread_eV": 3.33, "spread_%_of_r²SCAN's": 16.4, "moments_in_r²SCAN_μB": {"free HfBr": 1, "the slab that is left": 2.98}}, "trials_in_r²SCAN": [{"kick_eV": 14.96, "outcome": "the Hf turned back", "after_fs": 347, "steps_calculated": 238, "highest_rise_of_the_group's_centre_Å": 3.27, "drift_of_the_total_energy_%_of_the_kick": 4.2}, {"kick_eV": 16.68, "outcome": "the Hf turned back", "after_fs": 382, "steps_calculated": 262, "highest_rise_of_the_group's_centre_Å": 3.73, "drift_of_the_total_energy_%_of_the_kick": 4.0}, {"kick_eV": 17.6, "outcome": "the Hf turned back", "after_fs": 380, "steps_calculated": 264, "highest_rise_of_the_group's_centre_Å": 4.05, "drift_of_the_total_energy_%_of_the_kick": 4.1}, {"kick_eV": 18.57, "outcome": "HfBr₂(OH)₂ leaves", "others_that_flew_clear_and_were_taken_out": ["HBr, with 0.03 eV along the normal"], "after_fs": 629, "steps_calculated": 642, "highest_rise_of_the_group's_centre_Å": 6.09, "binding_that_remains_eV": 0.05, "spare_eV": 0.33, "drift_of_the_total_energy_%_of_the_kick": 12.4}, {"kick_eV": 19.67, "outcome": "HfBr₂(OH)₂ and a separate HBr leave, counted as one", "after_fs": 470, "steps_calculated": 366, "highest_rise_of_the_group's_centre_Å": 6.69, "binding_that_remains_eV": 0.07, "spare_eV": 1.42, "drift_of_the_total_energy_%_of_the_kick": 5.4}, {"kick_eV": 20.75, "outcome": "HfBr₂(OH)₂ and a separate HBr leave, counted as one", "after_fs": 403, "steps_calculated": 363, "highest_rise_of_the_group's_centre_Å": 6.9, "binding_that_remains_eV": 0.11, "spare_eV": 1.95, "drift_of_the_total_energy_%_of_the_kick": 5.9}, {"kick_eV": 28.76, "outcome": "HfBrO(OH) leaves", "after_fs": 242, "steps_calculated": 195, "highest_rise_of_the_group's_centre_Å": 7.13, "kinetic_energy_along_the_normal_eV": 9.52, "binding_that_remains_eV": 0.19, "spare_eV": 9.01, "drift_of_the_total_energy_%_of_the_kick": 2.9}], "the_slowest_flight_that_left": {"about": "In r²SCAN, after the kick of 18.57 eV. The rise, the kinetic energy and the pull are along the normal, for the centre of mass of the kicked atoms with any ligands that hung on them, less any that have broken away. Their moment is that within the PAW spheres, which hold only part of it.", "columns": ["fs", "rise_Å", "kinetic_energy_eV", "the_cell's_potential_energy_eV", "pull_back_eV_per_Å", "moment_μB"], "rows": [[14.8, 0.54, 16.72, 1.66, 5.74, 0.0], [29.8, 1.05, 13.56, 3.93, 6.18, 0.0], [46.3, 1.54, 10.82, 5.08, 4.97, 0.0], [64.3, 2.02, 8.33, 6.81, 5.65, 0.0], [86.8, 2.53, 5.45, 9.31, 5.52, 0.0], [115.3, 3.01, 2.45, 10.62, 5.49, 0.0], [157.3, 3.51, 1.72, 12.88, 1.12, 0.0], [204.95, 4.01, 0.95, 12.44, 5.02, 0.0], [306.64, 4.5, 0.14, 12.18, 1.54, 0.0], [465.64, 5.0, 0.78, 11.65, -2.81, 0.0], [527.87, 5.5, 0.83, 11.53, 0.5, 0.0], [615.84, 6.0, 0.61, 11.29, -2.89, 0.0]], "hardest_pull_eV_per_Å": 6.73, "at_a_rise_of_Å": 2.83, "as_HfBr₂(OH)₂_comes_clear": {"angle_from_the_normal_deg": 45, "kinetic_energy_of_its_sideways_motion_eV": 0.61, "kinetic_energy_of_its_rotation_and_vibration_eV": 1.72, "kinetic_energy_of_the_slab_eV": 4.48, "largest_move_of_an_atom_of_the_slab_Å": 3.55}}, "tests_of_the_method": {"The frozen removal energy in r²SCAN on a shifted 2×2 mesh": {"eV": 20.35, "difference_eV": 0.02, "difference_%": 0.1}}, "structure": {"about": "In Å, with atoms counted from 0.", "cell": [[11.87, 0.0, 0.0], [-4.945, 11.033, 0.0], [0.0, 0.0, 26.7]], "symbols": ["O", "O", "O", "O", "O", "O", "O", "O", "O", "Hf", "Hf", "Hf", "O", "O", "O", "Hf", "Hf", "Hf", "Hf", "Hf", "Hf", "O", "O", "O", "Hf", "Hf", "Hf", "O", "O", "O", "O", "O", "O", "O", "O", "O", "O", "O", "O", "Hf", "O", "Hf", "Hf", "O", "Hf", "O", "O", "O", "O", "O", "O", "Hf", "O", "Hf", "Hf", "O", "Hf", "O", "O", "O", "O", "O", "Hf", "O", "Hf", "Hf", "O", "Hf", "O", "O", "O", "O", "O", "O", "Hf", "O", "Hf", "Hf", "O", "Hf", "O", "O", "O", "O", "O", "Hf", "O", "Hf", "Hf", "O", "Hf", "O", "O", "O", "O", "O", "O", "Hf", "O", "Hf", "Hf", "O", "Hf", "O", "O", "O", "H", "Br", "Br", "H", "Br", "Br", "Br", "H", "Br", "O", "H", "O", "H", "Br", "Br", "H", "Br", "H", "H", "H"], "positions": [[-3.286, 10.529, 2.0], [2.319, 6.852, 2.0], [7.924, 3.174, 2.0], [4.985, 4.093, 2.448], [10.59, 0.416, 2.448], [-0.62, 7.771, 2.448], [4.385, 0.5, 2.553], [5.045, 7.855, 2.553], [-1.22, 4.177, 2.553], [-1.768, 9.662, 2.904], [3.837, 5.984, 2.904], [9.442, 2.306, 2.904], [2.559, 4.306, 2.949], [8.164, 0.628, 2.949], [-3.046, 7.983, 2.949], [3.79, 2.556, 3.16], [4.451, 9.911, 3.16], [-1.815, 6.234, 3.16], [0.645, 3.773, 3.445], [6.25, 0.095, 3.445], [6.91, 7.45, 3.445], [1.771, 1.988, 3.136], [2.431, 9.343, 3.136], [8.036, 5.665, 3.136], [0.579, 0.316, 3.425], [1.239, 7.671, 3.425], [6.844, 3.994, 3.425], [5.826, 2.098, 3.943], [6.486, 9.454, 3.943], [0.221, 5.776, 3.943], [0.09, 9.564, 4.154], [5.695, 5.886, 4.154], [-0.571, 2.208, 4.154], [-2.697, 10.416, 4.492], [2.908, 6.738, 4.492], [8.513, 3.06, 4.492], [3.732, 2.895, 5.119], [1.029, 3.846, 5.496], [0.233, 0.279, 5.733], [5.486, 2.034, 6.039], [4.221, 0.422, 6.216], [0.371, 9.611, 6.274], [-2.678, 10.853, 6.446], [-1.559, 9.03, 6.516], [2.792, 3.781, 6.741], [1.786, 1.842, 7.019], [1.618, 5.593, 7.259], [4.506, 2.905, 7.591], [0.465, 10.062, 8.312], [-2.395, 10.914, 8.534], [2.489, 3.721, 8.854], [1.504, 1.663, 9.11], [0.205, 0.135, 9.356], [1.913, 5.639, 9.44], [4.517, 3.132, 9.636], [5.66, 1.382, 9.612], [-0.689, 10.848, 9.794], [-1.519, 8.917, 9.707], [3.277, 1.603, 10.087], [9.338, -0.792, 5.12], [6.639, 0.157, 5.502], [5.837, -3.407, 5.734], [11.087, -1.645, 6.048], [9.827, -3.263, 6.257], [5.97, 5.941, 6.282], [2.927, 7.153, 6.475], [4.045, 5.356, 6.537], [8.403, 0.11, 6.729], [7.408, -1.883, 7.036], [7.253, 1.952, 7.229], [10.101, -0.779, 7.595], [5.978, 6.325, 8.41], [3.238, 7.165, 8.658], [8.014, 0.026, 8.8], [7.094, -1.98, 9.1], [5.819, -3.546, 9.401], [7.596, 1.972, 9.395], [10.102, -0.374, 9.622], [11.302, -2.244, 9.768], [4.97, 7.334, 9.929], [4.007, 5.303, 10.265], [8.859, -1.952, 10.064], [14.93, -4.473, 5.123], [12.233, -3.515, 5.499], [11.437, -7.073, 5.715], [16.688, -5.324, 6.043], [15.434, -6.939, 6.226], [11.59, 2.266, 6.284], [8.534, 3.506, 6.456], [9.661, 1.69, 6.556], [13.996, -3.576, 6.747], [12.946, -5.53, 7.027], [12.844, -1.771, 7.252], [15.675, -4.483, 7.6], [11.664, 2.69, 8.366], [8.86, 3.623, 8.615], [13.59, -3.723, 8.853], [12.621, -5.658, 9.111], [11.428, -7.249, 9.468], [13.22, -1.686, 9.406], [15.719, -4.055, 9.618], [16.82, -5.95, 9.668], [10.58, 3.457, 9.887], [9.626, 1.615, 9.988], [14.403, -5.741, 10.307], [6.721, -5.2, 11.586], [5.822, -4.951, 11.945], [6.918, 6.241, 11.521], [-2.937, 10.273, 11.83], [14.371, -5.586, 11.279], [15.838, -3.976, 12.315], [6.066, -1.099, 11.515], [12.572, 2.57, 11.471], [7.393, -4.675, 12.098], [4.694, 3.198, 12.379], [-4.419, 1.938, 11.524], [-5.278, 2.221, 11.933], [-1.668, -0.464, 11.825], [-1.157, 0.037, 12.492], [9.677, 3.575, 12.746], [11.25, 0.882, 14.689], [10.661, 2.04, 14.016], [4.109, 7.572, 12.615], [-3.677, 2.321, 12.072], [-2.011, -1.279, 12.252], [4.106, 5.097, 11.225]], "held_atoms": [0, 1, 2, 3, 4, 5, 6, 7, 8, 9, 10, 11, 12, 13, 14, 15, 16, 17, 18, 19, 20, 21, 22, 23, 24, 25, 26, 27, 28, 29, 30, 31, 32, 33, 34, 35], "kicked_atoms": [79, 122], "direction_of_the_kick": [0, 0, 1], "moves_of_over_0.2_Å_by_the_end_of_the_trial_at_18.57_eV": {"O 52": [0.04, 0.1, -0.39], "Hf 54": [0.13, 0.14, -0.15], "Hf 56": [-0.03, 0.19, -0.18], "O 71": [0.08, -0.12, -0.17], "O 72": [-0.24, 0.05, -0.07], "O 73": [0.08, -0.13, -0.15], "O 75": [-0.04, 0.06, 0.2], "Hf 77": [0.13, -0.02, -0.15], "O 78": [-0.04, 0.17, 0.12], "Hf 79": [-1.62, 2.26, 6.62], "O 80": [-1.8, 3.06, 7.28], "O 81": [-1.9, 1.21, 5.33], "O 98": [0.18, -0.05, 0.09], "Hf 100": [-0.02, 0.19, 0.12], "O 104": [-0.21, 0.37, 0.04], "O 105": [-0.17, 0.04, 0.23], "H 106": [1.17, -0.02, 0.7], "Br 107": [-2.13, 3.01, 3.06], "Br 108": [-0.27, 0.0, -0.06], "H 109": [-0.25, 0.13, 0.05], "Br 110": [-0.17, 0.01, 0.19], "Br 111": [-0.52, 0.13, 0.26], "Br 112": [-0.21, -0.32, -0.03], "H 113": [-1.84, -0.37, -0.17], "Br 114": [-0.31, 2.04, -1.18], "O 115": [0.0, -0.82, -0.13], "H 116": [1.51, -0.79, 0.14], "O 117": [-1.73, -1.23, -1.19], "H 118": [-2.2, -2.49, -1.24], "Br 119": [-0.47, 0.21, -0.32], "Br 120": [1.68, 2.11, 1.95], "H 121": [2.13, -0.41, 3.04], "Br 122": [-0.67, 4.03, 4.92], "H 123": [-1.14, -2.1, -0.54], "H 124": [-3.01, 0.87, 2.43], "H 125": [-1.42, 2.83, 7.04]}}, "run_times": ["r²SCAN relaxation in VASP (126 atoms): 861 s on 32 vCPUs (AMD EPYC).", "single point in VASP (r²SCAN), 8 runs (117 to 126 atoms): 186 to 1,850 s each on 32 vCPUs (AMD EPYC, Intel Xeon).", "single points of a free atom or molecule in VASP, in several spin states (r²SCAN), 5 runs (2 to 9 atoms): 153 to 881 s each on 16 vCPUs (AMD EPYC, Intel Xeon).", "a leg of a r²SCAN trajectory in VASP, 41 runs (126 atoms): 308 to 5,166 s each on 32 vCPUs (AMD EPYC, Intel Xeon).", "single points in VASP (r²SCAN, r²SCAN+rVV10, PBEsol, RPBE), 2 runs (124 to 126 atoms): 380 to 988 s each on 32 vCPUs (AMD EPYC).", "single points of a free atom or molecule in VASP, in several spin states (r²SCAN, r²SCAN+rVV10, PBEsol, RPBE) (2 atoms): 363 s on 16 vCPUs (Intel Xeon).", "r²SCAN single point in VASP, with Bader's charges by critic2 (126 atoms): 216 s on 32 vCPUs (AMD EPYC).", "single points in VASP (r²SCAN, HSE06), 2 runs (124 to 126 atoms): 2,264 to 2,526 s each on 32 vCPUs (AMD EPYC, Intel Xeon).", "single points of a free atom or molecule in VASP, in several spin states (r²SCAN, HSE06) (2 atoms): 320 s on 16 vCPUs (AMD EPYC)."]}